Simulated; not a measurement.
{"material": "amorphous Ge₂₅As₁₅Te₆₀", "family": "selector and phase-change alloys", "design": {"base": "Te", "second": "As", "second_percent": 15, "third": "Ge", "third_percent": 25, "fourth": null, "fourth_percent": 0}, "nominal_atomic_percent": {"As": 15.0, "Ge": 25.0, "Te": 60.0}, "method": "A learned potential (a NEP) cooled 6 melts of about 100 atoms (starting temperature 1200 K) at 0.7 K/ps, under 0.3 GPa, and another, PET-MAD, annealed them. r²SCAN+rVV10 then relaxed each glass's atoms and volume at 0 K. The melts were cooled under a load, which was chosen to bring six trial glasses near their measured densities. So fast a quench leaves more disorder than a real glass has, and the composition may really crystallise or unmix. VASP then calculated the cells in r²SCAN+rVV10 at one k-point, without spin. A cell counts as relaxed if no force is over 0.15 eV/Å. A learned potential proposes how the ions follow a strain or a field, and directions in which it slides are pinned. That can leave one cell's modulus a fifth too high. The moduli are Voigt's averages, an upper bound. Neighbours are counted within 0.4 Å of the sum of their covalent radii but not across four-membered rings, and their means are over the atoms. The mean bond length averages each kind of bond's median. The formation energy is from the elements' crystals and molecules, whose runs had their own cutoff and k-meshes, with no correction. The electrons' responses are plain r²SCAN's. The spectrum is of independent electrons on a finer mesh, with the empty bands raised by HSE06's shift. Tauc's line is fitted where α is 100,000 to 400,000 per cm. The index is at 1550 nm, from that spectrum alone. The index leaves out the defects' absorption, below the Tauc gap or under 0.25 eV in r²SCAN. A nearly gapless cell's index can be a fifth from the others'.", "check_against_measurements": {"summary": "Against measurements on chalcogenide films and glasses, this method's mean error, and its root-mean-square error in a change, were: density 3% low and 4% (32 cases, and 1 with no value); Young's modulus 14% low and 20% (32 cases); index 7% high and 11% (18 cases); dielectric constant κ 4% high and 24% (8 cases, and 2 with no value); Tauc gap 22% low and 29% (27 cases). Over amorphous materials of all sorts, they were 1% high and 2% for 50 bond lengths, and 1% high and 13% for 53 coordination numbers. Between like materials the Tauc gap did no better than predicting no change. There were too few cases to judge dielectric constant κ. No formation energy or thermal conductivity was compared.", "properties": {"density": {"bar": "met", "least_change_taken_as_resolved": "10%"}, "Young's modulus": {"bar": "missed, with an error in a change of 20%, against a bar of 13% and 44% for predicting no change", "least_change_taken_as_resolved": "22%"}, "refractive index": {"bar": "missed, with an error in a change of 11%, against a bar of 3.5% and 22% for predicting no change", "least_change_taken_as_resolved": "13%"}, "mean bond length": {"bar": "missed, with an error in a change of 2.7% among films, against a bar of 2% and 22% for predicting no change", "least_change_taken_as_resolved": "4%"}, "mean coordination number": {"bar": "missed, with an error in a change of 13% (15% among films), against a bar of 10% and 69% for predicting no change", "least_change_taken_as_resolved": "17%"}}, "failed": {"Tauc gap, between like materials": "an error in a change of 29%, against a bar of 9% and 24% for predicting no change"}}, "remarks": ["Tauc's line is fitted to the cells' mean r²SCAN spectrum of independent electrons, raised by that much, where α is 100,000 to 400,000 cm⁻¹."], "caution": "Some of these results are doubtful; see the notes after them.", "density_g_per_cm3": {"mean": 5.325, "standard_error": 0.031, "cells": 6}, "youngs_modulus_gpa": {"mean": 20.893, "standard_error": 1.124, "cells": 6}, "refractive_index": {"mean": 4.204, "standard_error": 0.063, "cells": 4}, "static_dielectric_constant": {"mean": 22.484, "standard_error": 2.392, "cells": 3}, "tauc_gap_ev": {"mean": 0.665, "standard_error": 0.011, "cells": 4}, "mean_coordination": {"mean": 2.693, "standard_error": 0.014, "cells": 6}, "mean_bond_length_angstrom": {"mean": 2.647, "standard_error": 0.004, "cells": 6}, "formation_energy_ev_per_atom": {"mean": 0.071, "standard_error": 0.003, "cells": 6}, "reuss_lower_bound_on_youngs_modulus_gpa": 18.331, "neighbours": {"As": {"As": {"number": 0.689, "median_distance_angstrom": 2.505}, "Ge": {"number": 0.744, "median_distance_angstrom": 2.487}, "Te": {"number": 1.589, "median_distance_angstrom": 2.652}}, "Ge": {"As": {"number": 0.447, "median_distance_angstrom": 2.487}, "Ge": {"number": 0.253, "median_distance_angstrom": 2.541}, "Te": {"number": 3.04, "median_distance_angstrom": 2.647}}, "Te": {"As": {"number": 0.397, "median_distance_angstrom": 2.652}, "Ge": {"number": 1.267, "median_distance_angstrom": 2.647}, "Te": {"number": 0.511, "median_distance_angstrom": 2.825}}}, "spectrum": {"note": "Near and below the gap it includes the defect states that so fast a quench leaves.", "photon_energy_ev": [0.2, 0.7, 1.2, 1.7, 2.2, 2.7, 3.2, 3.7], "epsilon_2": [0.0, 3.01, 6.308, 11.218, 13.644, 14.036, 13.656, 12.876]}, "notes_on_the_results": {"remarks": ["Cell 4 gave no response to a field. Its ε∞ was very uneven or far too large, as a level in the gap can make it, and is left out.", "Cell 3's response to a field is kept, but is doubtful. Its gap in r²SCAN is under 0.25 eV on the spectrum's finer mesh, and defect levels often inflate such a cell's ε∞, which here is 16.6.", "Where a cell's gap on that mesh is over 0.25 eV, ε∞ is 13.2, 14.5.", "HSE06's highest filled and lowest empty levels at Γ, which may be a defect's, lie 0.85, 0.72, 0.67, 0.50 eV apart in the cells. It puts the six levels on each side of the gap 0.33 eV further apart, on average, than r²SCAN does.", "The cells' own indices are 4.085, 4.114, 4.351, 4.269, and those cells' mean density is 5.299 g/cm³.", "These cells' mean spectrum absorbs at the index's wavelength (α is about 30,000 cm⁻¹), so that figure is the real part."]}, "run_times": ["melt and quench on a learned NEP in LAMMPS, and an anneal on PET-MAD-S 1.6, 6 runs (96 to 104 atoms): 711 to 915 s each on 4 vCPUs (AMD EPYC, Intel Xeon).", "r²SCAN+rVV10 relaxation in VASP, 6 runs (96 to 104 atoms): 555 to 1,288 s each on 16 vCPUs (AMD EPYC, Intel Xeon).", "r²SCAN response to a field in VASP, 4 runs (96 to 104 atoms): 2,801 to 4,107 s each on 16 vCPUs (AMD EPYC, Intel Xeon).", "r²SCAN+rVV10 force constants in VASP, 4 runs (96 to 104 atoms): 519 to 1,252 s each on 16 vCPUs (AMD EPYC, Intel Xeon).", "r²SCAN+rVV10 elastic constants in VASP, 6 runs (96 to 104 atoms): 765 to 1,900 s each on 16 vCPUs (AMD EPYC, Intel Xeon).", "HSE06 levels in VASP, 4 runs (96 to 104 atoms): 162 to 324 s each on 16 vCPUs (AMD EPYC, Intel Xeon).", "r²SCAN optical spectrum in VASP, 4 runs (96 to 104 atoms): 582 to 774 s each on 16 vCPUs (AMD EPYC)."]}